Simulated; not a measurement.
{"formula": "Ta2MoSi6", "space_group": "C222", "property": "orbital make-up of the electronic states", "method": {"name": "r²SCAN, with Löwdin's projections of the states", "program": "our DFT code", "known_error": "In our tests on 61 crystals, our DFT code and VASP agreed within 0.05 eV on a centre and 1 point on a share nine times in ten, but another choice of orbitals often changes a share by 10 to 60% of itself, and typically moves a centre by 0.1 eV, or by 0.3 for an early metal's d and 0.7 for a metal's p."}, "notes": ["Our DFT code projects the states on free atoms' orbitals, made orthogonal by Löwdin's method, and our own script averages over energy, so counts and shares are approximate.", "A shell's centre is the mean energy of the middle 80% of its filled states, over all its element's atoms, and its marks are the means around their 10% and 90% points. Its count includes its share of the bonds, so a formally empty shell has one too.", "Energies are from the Fermi level, and states are counted down to −17 eV. A shell may have gaps between its marks, so its centre is a mean and needn't be a level. Weight in a distant band can pull a mark far out, and the centre too.", "Densities of states are of both spins, and are converged to about 5%, except beside narrow peaks and in dips. Those at the Fermi level are averaged over about 0.1 eV, so beside a steep edge they take in its tail.", "The rest of the states lies in shells that aren't named, such as most elements' outer s, or in no orbital, as between the atoms. Most metals' empty p shells aren't projected on, so their neighbours' counts and shares take in part of that weight.", "These states are calculated without spin–orbit coupling, which would split Ta 5d."], "structure": {"cell": {"a": 4.702, "b": 8.243, "c": 6.525}, "sites": [["Ta", "4k", 0.25, 0.25, 0.6646], ["Mo", "2a", 0, 0, 0], ["Si", "4g", 0, 0.34, 0], ["Si", "8l", 0.2407, 0.4222, 0.3312]], "relaxed_in": "r²SCAN", "starting_structure": "a calculated one, made by putting other elements into a structure from the Materials Project or the Crystallography Open Database and relaxing it with the learned potential PET-OMat"}, "values": {"filled_shells": {"Ta 5d": {"electrons_per_atom": 4.5, "centre_eV": -3.22, "lower_mark_eV": -7.9, "upper_mark_eV": -0.8}, "Mo 4d": {"electrons_per_atom": 5.6, "centre_eV": -3.19, "lower_mark_eV": -7.3, "upper_mark_eV": -0.9}, "Si 3p": {"electrons_per_atom": 2.7, "centre_eV": -4.8, "lower_mark_eV": -10.0, "upper_mark_eV": -1.9}}, "states_at_the_fermi_level_per_eV_per_atom": 0.26, "mean_states_per_eV_per_atom_in_ranges_from_the_fermi_level": {"−1.5 to 0 eV": 0.27, "−0.3 to 0 eV": 0.32, "0 to 0.3 eV": 0.24, "0 to 1.5 eV": 0.24}, "shares_at_the_fermi_level_percent": {"Ta 5d": 49, "Mo 4d": 23, "Si 3p": 19, "the rest": 9}, "states_at_the_fermi_level_per_eV_per_atom_of_its_element": {"Ta 5d": 0.57, "Mo 4d": 0.54, "Si 3p": 0.074}}, "ground_state": {"method": "r²SCAN", "program": "our DFT code", "energy_above_hull_meV_per_atom": 27, "magnetic_order": "none"}, "notes_on_the_results": {"notes": ["Within 1.5 eV of the Fermi level the density of states, per eV and atom and averaged over about 0.1 eV, is highest (0.35) at the lower end of that range. Within 1.5 eV of the Fermi level it is lowest (0.10) at +0.90 eV."]}, "run_times": {"this_property": ["Our DFT code, r²SCAN single point with density of states (9 atoms, 486 k-points, 2,560-point k-mesh for the density of states): 23 s on 16 vCPUs (AMD EPYC)."]}}